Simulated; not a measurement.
{"formula": "Zn2SnO4", "space_group": "Cmmm", "property": "point defect", "of": {"defect": "interstitial H"}, "method": {"name": "DD-RSH-CAM supercell at one k-point, with the atoms held where r²SCAN left them after a search in PBEsol, and corrected for its size", "program": "VASP 6.6.1, with our DFT code for the band gap and the permittivities, and pydefect 0.10.1 for the correction", "known_error": "Hydrogen's levels were 0.13 eV from measured ones on average in eight semiconductors."}, "notes": ["Charges from +1 to −1 were calculated, in a supercell of 63 atoms whose images lie 9.5 Å apart. There, at one mean-value k-point, away from Γ, VASP relaxed twelve defect structures with PBEsol, and then, with r²SCAN, the best at each charge that the defect held. A relaxation stops, often at its first step in the second functional, once it is predicted to gain under 4 meV more in the first or 8 meV in the second, and that gain is counted. One that runs out of steps may have up to 50 meV left. The size correction (after Kumagai and Oba) uses a static permittivity of 9 to 41 by axis.", "VASP then ran DD-RSH-CAM on three of the defect's structures and on the perfect cell, with the atoms held. Those are the states that were stable in r²SCAN or might become so, and the hybrid hasn't tested any other charge. The valence-band top is the perfect cell's highest level, moved by r²SCAN's step from its k-point to the true top, and the gap of 3.7 eV is DD-RSH-CAM's by our DFT code. These values leave out spin–orbit coupling, which hardly changes the ground state's gap. DD-RSH-CAM's share of exact exchange falls from 100% at short range to 23% at long range, which is the inverse of the crystal's electronic permittivity, and is half way between at 0.3 Å.", "Only its likeliest places were calculated, so a lower one may have been missed. Only the nearest neighbours are listed, so longer bonds may be left out.", "The remaining notes are on the crystal's structure and ground state.", "The gap of an oxide of Zn, Cd, In or tetravalent Sn in r²SCAN is often half the real one."], "caution": "Some of these results are doubtful; see the notes after them.", "values": {"host_band_gap_eV": 3.71, "stable_charges": [1, 0], "transition_levels": [{"charges": "+1/0", "above_valence_band_eV": 3.7, "below_conduction_band_eV": 0.01, "kind": "shallow donor"}]}, "structure": {"cell": {"a": 5.701, "b": 8.912, "c": 3.222}, "sites": [["Zn", "4i", 0, 0.163, 0], ["Sn", "2c", 0.5, 0, 0.5], ["O", "4g", 0.2533, 0, 0], ["O", "4j", 0, 0.2759, 0.5]], "relaxed_in": "r²SCAN", "starting_structure": "a guess, made by putting other elements into another crystal's structure, and relaxing or resizing it with learned potentials"}, "ground_state": {"method": "r²SCAN", "program": "our DFT code", "energy_above_hull_meV_per_atom": 51, "magnetic_order": "none"}, "notes_on_the_results": {"notes": ["As the Fermi level rises through the gap, the defect's charge goes from +1 to 0. (+1/0) is shallow: no deeper state of its electron was found, and a hydrogen-like model with a calculated band mass of 0.21 free-electron masses binds it by roughly 0.012 eV. No negative state was found to be stable in the gap.", "Counting from the valence-band top, the study from r²SCAN's energies, in HSE06's gap of 2.5 eV, has (+1/0) shallow, about 0.012 eV from the conduction-band bottom by a hydrogen-like model.", "At a charge of +1, it has 2 O at 1.21 Å.", "In DD-RSH-CAM some of the charge is in a band at a charge of 0, so that state is left out.", "At a charge of +1 at least one starting structure didn't settle, or rearranged the whole cell, and is left out.", "These further numbers aren't settled. A state at a charge of 0 isn't counted, since some of the charge is in a band. If it is counted, then by DD-RSH-CAM's own states, at +1, 0 and −1, (+1/0) lies 0.36 eV inside the conduction band. The energy of so spread an electron depends on the cell. At its one k-point, the perfect crystal's lowest empty level lies 0.98 eV above the conduction-band bottom, and the electron gains up to 0.46 eV by exchange with itself.", "A shallow level's depth isn't the hybrid's own, since the model takes its mass and permittivity from the study in r²SCAN. In our tests on nine oxides of Zn, Cd or main-group metals, DD-RSH-CAM's gap was always wider than the measured one, by 0.7 eV on average. So this gap may be too wide, and levels may lie nearer one edge or both than is given.", "The remaining notes are on the crystal's structure and ground state.", "Another structure of this formula, one from the Materials Project in space group Imma, lies 32 meV per atom below the crystal."]}, "run_times": {"this_property": ["Our DFT code, r²SCAN DFPT permittivity and Born charges with their ground state (7 atoms, 288 k-points, further k-points of its own for the field's response): 30 s on 16 vCPUs (AMD EPYC).", "Our DFT code, RPA@r²SCAN dielectric matrix at one q-point with its ground state (7 atoms, 9 k-points, 735 empty bands, 150 eV screening cutoff): 10 s on 4 vCPUs (AMD EPYC).", "Our DFT code, DD-RSH-CAM single point (7 atoms, 225 k-points): 27 s on 16 vCPUs (AMD EPYC).", "Our DFT code, DD-RSH-CAM's screened stand-in single point with band energies (7 atoms, 225 k-points, bands at 3 k-points): 54 s on 16 vCPUs (AMD EPYC).", "Our DFT code, r²SCAN single point (7 atoms, 120 k-points): 4 s on 4 vCPUs (AMD EPYC).", "Our DFT code, HSE06 single point with band energies (7 atoms, 225 k-points, bands at 3 k-points): 39 s on 16 vCPUs (AMD EPYC).", "Our DFT code, r²SCAN single point with band energies (7 atoms, 250 k-points, bands at 4 k-points): 6 s on 4 vCPUs (AMD EPYC).", "Our DFT code, r²SCAN DFPT Γ-point phonons, permittivity and Born charges with their ground state (7 atoms, 288 k-points, further k-points of its own for the field's response): 37 s on 16 vCPUs (AMD EPYC).", "pydefect, finite-size charge corrections, 14 runs: 2 to 3 s each on 4 vCPUs (AMD EPYC), summing to 32 s.", "Its runs, timed or not, include those on the perfect crystal, and the semilocal search for the defect's structures."]}}